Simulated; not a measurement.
{"material": "amorphous SiO₂/largely crystalline HfO₂ with an oxide layer of 75% Te and 25% Sr", "family": "dipole layers between amorphous silica and largely crystalline hafnia", "design": {"dopant": "Sr", "codopant": "Te", "share": 75}, "added_cations_1e14_per_cm2": {"Sr": 1.81, "Te": 5.44}, "method": "Learned potentials made this structure. NEP89 quenched the two films, and PET-MAD relaxed them, and then, with every mass set to 25 u, melted the middle of the stack at 5000 K, held it at 3200 K for 4.5 ps, cooled it to 1400 K in 9 ps and then to 100 K, and relaxed it. r²SCAN at 500 eV (PAW, Γ point, dipole correction) then relaxed it for up to 12 steps, towards 0.12 eV/Å. Atoms tagged 0 stayed where the potentials put them, and those tagged 2 moved as one body. The undoped stacks' and crystalline oxides' values were calculated beforehand in the DFT code, with the same PAW files. A threshold shift is the vacuum step of a blank, which is the same stack with a layer of HfO₂, less this stack's.", "check_against_measurements": "This method missed its check: for six elements, differences between mean shifts were 0.32 V off, where 0.25 was allowed and predicting no change gives 0.44. That supports a large change's direction, and not its size. The other quantities are unchecked. Measured with Sr alone, in other stacks: the most negative of five caps of unknown dose (Kirsch et al., Applied Physics Letters, 2008), whose shifts were 0.25 to 0.6 V in size (Sivasubramani et al., VLSI Symposium 2007). No measured shift was compared for Te.", "limits": "There is no silicon channel, gate metal or fixed charge, and the layer was put at the interface by hand. The potentials have no explicit long-range electrostatics. PET-MAD's energies favour large dipoles more than r²SCAN's do, so it probably exaggerates differences between layers. The slab's free faces can set its gap. The melt's height is fixed by an assumed volume for each oxide, which the added thickness mostly repeats.", "note": "This is one small glass. Its step scatters from glass to glass by 0.6 to 1.2 V, depending on the layer, so only the mean of many is a prediction. A state's shares are as the DFT code divides it among the atoms, and another division would give other shares.", "zero_of_the_shifts": "The blank only adds HfO₂ to HfO₂, which should shift nothing, yet its vacuum step lies 0.26 ± 0.05 V from that of the stack with no layer, for an unknown cause. So the zero of these shifts is unsure by about that much, and those from the blank were mostly more negative than the measured ones.", "threshold_shift_of_all_cells_V": {"mean": -0.873, "standard_error": 0.079, "cells": 127, "mean_from_the_stack_with_no_layer": -0.61}, "r2SCAN": {"vacuum_step_hafnia_less_silica_eV": -0.448, "slab_gap_eV": 2.593, "highest_filled_state_shares": {"Si": 0.0, "O": 0.95, "Hf": 0.05, "Te": 0.0, "Sr": 0.0}, "lowest_empty_state_shares": {"Si": 0.0, "O": 0.43, "Hf": 0.02, "Te": 0.55, "Sr": 0.0}, "threshold_shift_V": -0.945, "largest_force_left_eV_per_angstrom": 0.43, "dopants": {"Sr": {"effective_coordination_number": 5.77, "oxygen_bond_angstrom": 2.516, "share_of_its_oxygens_on_Si": 0.56, "share_of_its_oxygens_on_Hf": 0.22}, "Te": {"effective_coordination_number": 3.04, "oxygen_bond_angstrom": 1.888, "share_of_its_oxygens_on_Si": 0.06, "share_of_its_oxygens_on_Hf": 0.62}}, "Si_O_Si_bridges": 47, "oxygens_on_one_Si": 3, "O_O_bonds": 0}, "structure_from_the_learned_potentials": {"cell_angstrom": [10.5, 10.5, 30.0], "elements": "Si O O O O O O O O O Si Si O Si O O O O O Si O O Si Si Si O O Si O O O O O Si Si Si Si O O O Si O Si O O Si O Si O O O O O O O Si Si O O Si O Si Si O O Si O O O O O Si Hf Hf O Hf Hf O O O Hf O Hf O O O O O O O O O O O Hf Hf O O O O O O O O O O O Hf O O O Hf O Hf Hf O Hf O O Hf O Hf Hf O O Hf O O Hf O O Hf Hf O Hf O O O Hf O Hf O O Hf O Te O O Sr Te O O Te O O Te O Te O O Te O O Sr O O", "tags": "0100100000001111101000011001101000111101010101101010101100100110000111101112121222122222222111221122211212211212121112121222111221112121111212211111111111111111111111", "positions_angstrom": [[1.001, 0.464, 6.339], [0.82, 9.24, 10.059], [0.733, 9.462, 5.712], [10.414, 1.648, 5.997], [0.561, 7.726, 12.14], [9.079, 9.995, 8.676], [3.467, 5.588, 7.551], [7.79, 6.24, 5.35], [2.524, 7.428, 5.726], [0.857, 7.606, 7.663], [3.625, 1.691, 6.802], [9.263, 5.832, 5.933], [9.782, 2.436, 12.086], [4.289, 9.592, 11.874], [7.505, 1.169, 12.641], [7.524, 3.787, 12.213], [7.073, 6.437, 11.778], [1.061, 4.887, 7.9], [0.792, 0.038, 12.36], [0.24, 6.236, 8.293], [2.949, 3.075, 7.289], [9.174, 3.035, 8.03], [0.988, 7.881, 6.061], [8.011, 5.15, 11.443], [2.182, 3.958, 12.927], [4.939, 6.402, 5.402], [7.831, 2.153, 5.972], [0.699, 1.602, 11.654], [0.298, 6.315, 9.907], [4.55, 7.909, 7.483], [4.74, 2.068, 10.165], [6.599, 3.22, 8.03], [0.977, 0.293, 7.944], [2.572, 4.368, 8.163], [8.216, 2.285, 11.762], [0.069, 10.427, 9.222], [0.37, 6.225, 11.521], [7.435, 8.879, 10.516], [10.41, 6.859, 5.341], [5.429, 8.378, 12.17], [3.802, 6.824, 6.518], [7.84, 2.257, 10.177], [9.294, 2.764, 6.406], [8.015, 4.798, 9.842], [5.089, 1.95, 6.134], [6.399, 7.716, 11.04], [2.971, 4.081, 9.684], [7.906, 3.385, 9.007], [2.151, 1.809, 10.776], [3.947, 0.714, 8.036], [4.619, 0.18, 12.971], [9.305, 6.053, 7.557], [10.404, 1.144, 10.225], [6.349, 5.993, 7.512], [1.487, 5.192, 12.108], [3.368, 2.831, 10.63], [7.565, 9.588, 9.006], [6.233, 4.165, 5.576], [2.821, 8.917, 11.904], [6.339, 5.727, 5.906], [6.504, 0.295, 8.781], [4.973, 0.656, 9.293], [1.243, 9.135, 11.619], [2.498, 0.951, 5.891], [7.126, 8.416, 7.987], [6.422, 2.822, 6.443], [9.533, 4.225, 5.681], [9.457, 5.599, 12.004], [5.588, 7.142, 9.78], [3.598, 3.581, 12.101], [4.56, 9.981, 10.312], [5.906, 7.376, 8.218], [0.044, 5.382, 19.124], [8.858, 2.836, 20.574], [7.883, 0.988, 17.78], [8.765, 6.991, 24.231], [5.256, 7.93, 20.538], [1.761, 8.245, 22.646], [10.467, 1.754, 20.203], [1.764, 0.271, 22.841], [3.514, 9.657, 23.13], [5.263, 8.245, 22.648], [6.873, 5.333, 19.295], [0.017, 5.841, 24.654], [3.514, 3.034, 24.601], [8.764, 5.519, 22.844], [0.014, 8.281, 24.603], [5.262, 2.995, 22.645], [7.01, 3.033, 24.6], [7.013, 8.284, 24.606], [3.515, 0.594, 24.655], [3.528, 9.403, 21.026], [3.548, 4.166, 20.972], [10.427, 4.81, 16.994], [3.514, 4.406, 23.13], [0.014, 9.656, 23.132], [5.265, 1.338, 18.98], [5.196, 6.557, 19.018], [0.014, 3.033, 24.599], [7.013, 0.594, 24.659], [1.764, 2.996, 22.645], [7.014, 9.407, 21.042], [0.033, 4.203, 20.999], [3.514, 5.844, 24.657], [3.457, 6.885, 20.768], [8.763, 8.246, 22.648], [5.266, 0.27, 22.84], [1.623, 2.796, 20.551], [5.231, 4.058, 19.003], [5.263, 5.52, 22.841], [9.159, 6.886, 18.48], [7.013, 9.656, 23.134], [2.643, 0.773, 17.679], [1.765, 6.991, 24.228], [5.225, 2.774, 20.505], [2.282, 9.099, 18.831], [6.883, 0.09, 19.357], [8.763, 0.269, 22.845], [8.233, 9.171, 18.809], [5.264, 1.741, 24.228], [7.153, 6.883, 20.575], [8.764, 1.742, 24.23], [5.263, 6.991, 24.23], [7.012, 5.844, 24.654], [8.114, 5.345, 14.826], [3.66, 0.091, 19.352], [7.19, 1.665, 20.578], [0.014, 0.594, 24.655], [1.765, 1.743, 24.228], [3.514, 5.36, 17.042], [0.025, 9.282, 20.974], [1.681, 7.99, 20.492], [7.012, 4.407, 23.13], [0.049, 9.508, 17.577], [0.015, 4.407, 23.129], [3.319, 1.652, 20.567], [6.89, 4.15, 21.005], [1.733, 6.54, 18.947], [8.876, 8.096, 20.476], [1.766, 5.521, 22.838], [8.984, 8.388, 17.099], [3.51, 8.284, 24.6], [8.763, 2.995, 22.646], [3.457, 5.426, 19.277], [1.763, 4.01, 18.998], [10.068, 5.449, 15.31], [5.272, 9.323, 19.047], [5.062, 3.823, 15.282], [5.49, 2.406, 13.311], [1.795, 9.736, 16.965], [7.202, 7.876, 15.992], [8.881, 9.877, 15.377], [9.896, 0.819, 14.703], [2.513, 4.533, 14.426], [1.406, 2.557, 12.994], [3.371, 3.805, 16.068], [6.338, 1.209, 15.418], [6.541, 6.118, 15.66], [7.006, 5.318, 17.231], [10.08, 7.265, 15.709], [7.287, 2.288, 16.594], [0.969, 0.714, 15.708], [10.442, 6.782, 20.666], [6.732, 9.766, 14.052], [8.991, 2.322, 15.614], [8.695, 4.21, 19.118]]}, "structure_after_r2SCAN": {"cell_angstrom": [10.5, 10.5, 30.0], "elements": "Si O O O O O O O O O Si Si O Si O O O O O Si O O Si Si Si O O Si O O O O O Si Si Si Si O O O Si O Si O O Si O Si O O O O O O O Si Si O O Si O Si Si O O Si O O O O O Si Hf Hf O Hf Hf O O O Hf O Hf O O O O O O O O O O O Hf Hf O O O O O O O O O O O Hf O O O Hf O Hf Hf O Hf O O Hf O Hf Hf O O Hf O O Hf O O Hf Hf O Hf O O O Hf O Hf O O Hf O Te O O Sr Te O O Te O O Te O Te O O Te O O Sr O O", "tags": "0100100000001111101000011001101000111101010101101010101100100110000111101112121222122222222111221122211212211212121112121222111221112121111212211111111111111111111111", "positions_angstrom": [[1.001, 0.464, 6.339], [0.82, 9.244, 10.039], [0.733, 9.462, 5.712], [10.414, 1.648, 5.997], [0.561, 7.738, 12.13], [9.079, 9.995, 8.676], [3.467, 5.588, 7.551], [7.79, 6.24, 5.35], [2.524, 7.428, 5.726], [0.857, 7.606, 7.663], [3.625, 1.691, 6.802], [9.263, 5.832, 5.933], [9.743, 2.464, 12.024], [4.267, 9.657, 11.876], [7.442, 1.249, 12.664], [7.496, 3.836, 12.207], [7.046, 6.469, 11.763], [1.061, 4.887, 7.9], [0.728, 0.056, 12.293], [0.24, 6.236, 8.293], [2.949, 3.075, 7.289], [9.174, 3.035, 8.03], [0.988, 7.881, 6.061], [7.989, 5.188, 11.426], [2.138, 3.947, 12.91], [4.939, 6.402, 5.402], [7.831, 2.153, 5.972], [0.67, 1.623, 11.601], [0.29, 6.328, 9.901], [4.55, 7.909, 7.483], [4.737, 2.088, 10.145], [6.599, 3.22, 8.03], [0.977, 0.293, 7.944], [2.572, 4.368, 8.163], [8.17, 2.331, 11.759], [0.064, 10.43, 9.213], [0.359, 6.241, 11.514], [7.43, 8.9, 10.517], [10.41, 6.859, 5.341], [5.409, 8.442, 12.177], [3.802, 6.824, 6.518], [7.798, 2.269, 10.176], [9.294, 2.764, 6.406], [8.011, 4.808, 9.83], [5.089, 1.95, 6.134], [6.375, 7.762, 11.051], [2.971, 4.09, 9.685], [7.906, 3.385, 9.007], [2.141, 1.805, 10.732], [3.947, 0.714, 8.036], [4.565, 0.276, 12.958], [9.305, 6.053, 7.557], [10.385, 1.176, 10.174], [6.349, 5.993, 7.512], [1.464, 5.199, 12.102], [3.359, 2.829, 10.625], [7.565, 9.588, 9.006], [6.233, 4.165, 5.576], [2.804, 8.97, 11.906], [6.339, 5.727, 5.906], [6.504, 0.295, 8.781], [4.976, 0.674, 9.291], [1.225, 9.153, 11.605], [2.498, 0.951, 5.891], [7.126, 8.416, 7.987], [6.422, 2.822, 6.443], [9.533, 4.225, 5.681], [9.434, 5.639, 11.987], [5.574, 7.18, 9.782], [3.567, 3.574, 12.101], [4.553, 10.009, 10.314], [5.906, 7.376, 8.218], [-0.368, 5.509, 19.042], [8.384, 2.93, 20.374], [7.727, 1.688, 18.197], [8.339, 7.108, 24.078], [4.835, 8.073, 20.392], [1.336, 8.362, 22.493], [10.023, 1.862, 20.101], [1.339, 0.387, 22.688], [3.088, 9.774, 22.977], [4.838, 8.362, 22.495], [6.411, 5.469, 19.152], [-0.408, 5.958, 24.501], [3.088, 3.151, 24.448], [8.339, 5.635, 22.692], [-0.412, 8.398, 24.45], [4.837, 3.111, 22.492], [6.584, 3.15, 24.448], [6.588, 8.4, 24.453], [3.09, 0.711, 24.502], [3.166, 9.541, 20.867], [3.136, 4.284, 20.826], [9.994, 4.928, 16.916], [3.089, 4.523, 22.977], [-0.412, 9.773, 22.98], [4.901, 1.471, 18.857], [4.743, 6.686, 18.9], [-0.411, 3.15, 24.446], [6.588, 0.711, 24.506], [1.339, 3.113, 22.492], [6.634, 9.534, 20.87], [-0.426, 4.306, 20.842], [3.089, 5.96, 24.504], [3.029, 7.008, 20.651], [8.338, 8.362, 22.495], [4.84, 0.386, 22.688], [1.166, 2.901, 20.421], [4.793, 4.164, 18.81], [4.837, 5.637, 22.688], [8.868, 7.128, 18.373], [6.588, 9.773, 22.982], [2.52, 0.611, 17.303], [1.34, 7.107, 24.075], [4.789, 2.9, 20.366], [1.913, 9.19, 18.741], [6.511, 0.279, 19.267], [8.338, 0.386, 22.692], [7.886, 9.447, 18.575], [4.839, 1.858, 24.075], [6.75, 7.035, 20.374], [8.338, 1.858, 24.077], [4.838, 7.108, 24.078], [6.587, 5.961, 24.502], [7.964, 5.475, 14.76], [3.303, 0.202, 19.169], [6.699, 1.766, 20.623], [-0.411, 0.71, 24.502], [1.34, 1.86, 24.075], [3.124, 5.486, 16.928], [-0.392, 9.414, 20.8], [1.26, 8.099, 20.378], [6.587, 4.524, 22.977], [-0.175, 9.693, 17.367], [-0.41, 4.523, 22.976], [2.856, 1.78, 20.316], [6.442, 4.278, 20.828], [1.308, 6.675, 18.81], [8.475, 8.258, 20.307], [1.341, 5.638, 22.685], [8.736, 8.561, 16.982], [3.084, 8.401, 24.447], [8.338, 3.112, 22.493], [3.017, 5.559, 19.168], [1.329, 4.138, 18.879], [9.895, 5.618, 15.239], [4.93, 9.458, 18.892], [5.008, 4.073, 15.269], [5.477, 2.523, 13.387], [1.596, 9.546, 16.798], [7.005, 8.029, 15.794], [8.735, 9.952, 15.22], [9.865, 0.801, 14.58], [2.431, 4.461, 14.426], [1.36, 2.548, 12.931], [3.34, 3.881, 16.084], [6.565, 1.48, 15.557], [6.339, 6.279, 15.454], [6.655, 5.629, 17.108], [9.94, 7.411, 15.654], [7.6, 2.635, 16.588], [1.025, 0.264, 15.203], [10.021, 6.903, 20.577], [6.584, 9.918, 14.13], [9.373, 2.156, 15.906], [8.262, 4.41, 18.974]]}, "run_times": ["melt and quench of 2 cells with the learned potential PET-MAD, 64 runs (166 atoms): 2,461 to 4,590 s each on 4 vCPUs (AMD EPYC, Intel Xeon).", "r²SCAN relaxation, 128 runs (166 atoms): 135 to 1,340 s each on 16 vCPUs (AMD EPYC, Intel Xeon).", "HSE06 single point, 3 runs (166 atoms): 553 to 999 s each on 16 vCPUs (AMD EPYC, Intel Xeon)."]}